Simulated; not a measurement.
{"formula": "Sc5Zn24", "space_group": "I-43m", "property": "optical response and colour of a metal", "method": {"name": "r²SCAN", "program": "dft", "known_error": "In our tests on 21 metals, its reflectance near 633 nm missed the measured one by 4 percentage points in the median, but by 19 to 28 in copper, TiN and AuAl₂, and in an earlier test by 38 in VN."}, "notes": ["The spectrum is that of independent particles, without local fields or spin–orbit coupling. The free electrons' damping isn't calculated, but taken as 0.1 eV. The transitions between bands are smeared by 0.1 eV, and their lifetimes, which would smooth peaks and dips, are left out.", "A reflectance is a flat surface's at normal incidence, and the colour is that of its mirror reflection in daylight. They and ε are means over polarisations. The film is free-standing and has that mean ε, and the sunlight is AM1.5G. The sphere is far smaller than the wavelength, and a value for a range is a mean over photon energy. The dip is the lowest clear local minimum from 390 to 750 nm, and its place is only rough.", "The lowest plasmon is taken as the first energy at which ε₁ rises through zero with an ε₂ under 2, or under 5 if that zero is sharp. The strongest peak of energy loss can lie far higher. Over 8 eV ε₁ often grazes zero, so the plasmon can be many eV wide, and another zero could have counted. Its energy hasn't been tested against measurement."], "structure": {"cell": {"a": 9.645}, "sites": [["Sc", "2a", 0, 0, 0], ["Sc", "8c", 0.1917, 0.1917, 0.1917], ["Zn", "24g", 0.0891, 0.0891, 0.7179], ["Zn", "24g", 0.1473, 0.1473, 0.4728]], "relaxed_in": "r²SCAN", "starting_structure": "a calculated one from the Alexandria database"}, "values": {"unscreened_plasma_energy_of_free_electrons_eV": 3.04, "lowest_plasmon_eV": 12.97, "interband_onset_eV": null, "reflectance_percent": {"450 nm": 62, "550 nm": 58, "633 nm": 60, "650 nm": 60}, "permittivity_at_633_nm": {"ε1": -4.5, "ε2": 24}, "dip_in_reflectance": {"wavelength_nm": 540, "reflectance_percent": 58}, "interband_ε2": {"0.5 eV": 117, "0.75 eV": 64, "1 eV": 53, "1.25 eV": 41, "1.5 eV": 34, "2 eV": 24, "3 eV": 15, "5 eV": 7.7}, "plasmonic_quality_−ε1/ε2_at_633_nm": 0.19, "colour_CIELAB": {"L*": 81, "a*": 2, "b*": -3, "C*": 3}, "sunlight_absorbed_by_an_opaque_piece_percent": 35, "daylight_through_a_10_nm_film_percent": 18, "absorption_of_a_small_sphere_in_water_um2_per_um3": {"400 to 700 nm": 12, "700 to 1350 nm": 3.9}, "mean_interband_ε2_from_800_to_2500_nm": 55}, "ground_state": {"method": "r²SCAN", "program": "dft", "energy_above_hull_meV_per_atom": 34, "magnetic_order": "none"}, "notes_on_the_results": {"notes": ["The mean ε₁ first rises through zero at 0.19 eV, but with an ε₂ of 337 that is too damped to count as a plasmon. The lowest zero that is sharp, or has little loss, is the plasmon at 12.97 eV.", "The mean ε₂ of the transitions between bands is already over 1 at 0.3 eV, the lowest energy that is looked at, so no onset is given. A clear window, in which it stays under 1 just above the plasmon, is looked for only where the plasmon lies under 5 eV.", "The absorption of a small sphere of it in water has no strong, clear peak between 0.5 and 5 eV, but rises to 56 μm² per μm³ by 5 eV. The sphere's plasmon needs ε₁ near −3.5 and a small ε₂."]}, "run_times": {"this_property": ["r²SCAN single point with independent-particle optics (29 atoms, 6×6×6 k-mesh, 334 bands, k·p interpolation between the k-points): 2.8 min on 16 vCPUs (Intel Xeon)."]}}